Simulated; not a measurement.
{"formula": "La2MgZnS5", "space_group": "Cmc2_1", "property": "surface energy and band edges", "of": {"face": "(0 2 1)", "terminations": ["half a plane of S, with S at 0.58 Å beneath it as cut", "half a plane of S, with S at 0.32 Å beneath it as cut"]}, "method": {"name": "r²SCAN on a slab", "program": "dft"}, "notes": ["The cut leaves half of one plane on each side, and a face that ends in a whole plane can have very different values.", "The cut breaks 12.3 La–S (2.90 to 3.22 Å), 3.5 Mg–S (2.65 Å) and 3.5 Zn–S (2.48 Å) bonds per nm², for the two new faces together.", "The slab's two sides differ, so its energy and stress are their means, and any pair of numbers is in the order of the terminations.", "The slab is bare and stoichiometric. A learned potential (PET-OMat) chose its cut.", "The remaining notes are on the crystal's structure and ground state.", "The gap in r²SCAN is typically 20 to 30% too narrow, by our tests."], "caution": "Some of these results are doubtful; see the notes after them.", "values": {"mean_surface_energy_J_per_m2": null, "ionisation_energy_eV": null, "electron_affinity_eV": null}, "structure": {"cell": {"a": 3.962, "b": 16.786, "c": 11.634}, "sites": [["La", "4a", 0, 0.1153, 0], ["La", "4a", 0, 0.1325, 0.3841], ["Mg", "4a", 0, 0.2045, 0.6759], ["Zn", "4a", 0, 0.4448, 0.2333], ["S", "4a", 0, 0.0493, 0.6332], ["S", "4a", 0, 0.2888, 0.0263], ["S", "4a", 0, 0.3123, 0.3279], ["S", "4a", 0, 0.3547, 0.687], ["S", "4a", 0, 0.4968, 0.9119]], "relaxed_in": "r²SCAN", "starting_structure": "a calculated one from the Alexandria database", "slab": {"atoms": 54, "thickness_A": 20.4, "surface_cell": {"a": 3.96, "b": 14.48, "gamma": 82.1}}}, "ground_state": {"method": "r²SCAN", "program": "dft", "energy_above_hull_meV_per_atom": 15, "magnetic_order": "none"}, "notes_on_the_results": {"notes": ["As cut, the slab has an electric field inside, from a polar cut or from charge that passes between its sides, and it wasn't relaxed. Another termination of this face needn't have one. Such a field tilts a slab's levels, and makes its energy depend on its thickness. So its figures are unreliable, and none is given as a value."], "on_the_method": {"known_error": "None applies, since it gives no value."}}, "run_times": {"this_property": ["The learned potential PET-OMat, first guess at the structure, which DFT may not use (18 atoms): 9 s on 4 vCPUs (Intel Xeon).", "The learned potential PET-OMat, screening and relaxations of candidate slabs, 4 runs (at most 128 atoms): from 46 s (1 face) to 6.8 min (14 faces) on 16 vCPUs, summing to 11 min.", "r²SCAN relaxation in a fixed cell, 6 runs (cell with vacuum): from 21 s (36 atoms, 10 k-points, 4 steps) to 1.9 min (162 atoms, 2 k-points, 8 steps) on 16 vCPUs, summing to 4.8 min.", "r²SCAN single point, 7 runs: from 14 s (18 atoms, 36 k-points) to 36 s (18 atoms, 48 k-points) on 4 vCPUs, summing to 2.9 min.", "r²SCAN single point, 20 runs: from 10 s (36 atoms, 3×3×3 k-mesh) to 8.0 min (72 atoms, 49 k-points, cell with vacuum) on 16 vCPUs, summing to 35 min.", "r²SCAN single point with band energies, 3 runs (cell with vacuum): from 73 s (54 atoms, 12 k-points, bands at 21 k-points) to 7.5 min (162 atoms, 4 k-points, bands at 12 k-points) on 16 vCPUs, summing to 11 min.", "r²SCAN single point with band energies, 2 runs (18 atoms, bands at 1 k-point): 8 s (20 k-points) and 9 s (24 k-points) on 4 vCPUs (AMD EPYC).", "HSE06 single point with band energies (18 atoms, 24 k-points, bands at 1 k-point): 24 s on 16 vCPUs (AMD EPYC).", "HSE06 single point, 3 runs (cell with vacuum): from 77 s (36 atoms, 8 k-points) to 3.3 min (108 atoms, 2 k-points) on 16 vCPUs, summing to 7.3 min.", "Together these used 19 vCPU-hours.", "These runs were for 7 cuts of its faces together."]}}